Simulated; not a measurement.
{"formula": "FeIr", "space_group": "Pm-3m", "property": "optical response and colour of a metal", "method": {"name": "r²SCAN", "program": "dft", "known_error": "In our tests on 21 metals, its reflectance near 633 nm missed the measured one by 4 percentage points in the median, but by 19 to 28 in copper, TiN and AuAl₂, and in an earlier test by 38 in VN."}, "notes": ["The spectrum is that of independent particles, without local fields or spin–orbit coupling. The free electrons' damping isn't calculated, but taken as 0.1 eV. The transitions between bands are smeared by 0.1 eV, and their lifetimes, which would smooth peaks and dips, are left out.", "A reflectance is a flat surface's at normal incidence, and the colour is that of its mirror reflection in daylight. They and ε are means over polarisations. The film is free-standing and has that mean ε, and the sunlight is AM1.5G. The sphere is far smaller than the wavelength, and a value for a range is a mean over photon energy. The dip is the lowest clear local minimum from 390 to 750 nm, and its place is only rough.", "These are the figures of the magnetic order that is given, and can change much with that order. The plasma energy and colour can be far off if the moments are false.", "The lowest plasmon is taken as the first energy at which ε₁ rises through zero with an ε₂ under 2, or under 5 if that zero is sharp. The strongest peak of energy loss can lie far higher. Over 8 eV ε₁ often grazes zero, so the plasmon can be many eV wide, and another zero could have counted. Its energy hasn't been tested against measurement.", "The remaining notes are on the crystal's structure and ground state.", "r²SCAN can give a metal moments that are too large, or that the real one lacks, and can choose the wrong order."], "structure": {"cell": {"a": 2.99}, "sites": [["Fe", "1a", 0, 0, 0], ["Ir", "1b", 0.5, 0.5, 0.5]], "relaxed_in": "r²SCAN", "starting_structure": "a calculated one from the Open Quantum Materials Database"}, "values": {"unscreened_plasma_energy_of_free_electrons_eV": 2.12, "lowest_plasmon_eV": 19.81, "interband_onset_eV": null, "reflectance_percent": {"450 nm": 63, "550 nm": 66, "633 nm": 64, "650 nm": 63}, "permittivity_at_633_nm": {"ε1": 14, "ε2": 48}, "dip_in_reflectance": {"wavelength_nm": 700, "reflectance_percent": 59}, "interband_ε2": {"0.5 eV": 22, "0.75 eV": 20, "1 eV": 34, "1.25 eV": 64, "1.5 eV": 61, "2 eV": 47, "3 eV": 27, "5 eV": 7.7}, "colour_CIELAB": {"L*": 85, "a*": -5, "b*": 1, "C*": 5}, "sunlight_absorbed_by_an_opaque_piece_percent": 36, "daylight_through_a_10_nm_film_percent": 7, "absorption_of_a_small_sphere_in_water_um2_per_um3": {"400 to 700 nm": 7.3, "700 to 1350 nm": 2.0}, "mean_interband_ε2_from_800_to_2500_nm": 41}, "ground_state": {"method": "r²SCAN", "program": "dft", "energy_above_hull_meV_per_atom": 0, "magnetic_order": "antiferromagnetic"}, "notes_on_the_results": {"notes": ["The mean ε₁ first rises through zero at 0.25 eV, but with an ε₂ of 42 that is too damped to count as a plasmon. The lowest zero that is sharp, or has little loss, is the plasmon at 19.81 eV.", "Up to 8 eV, the mean ε₂ of the transitions between bands has local peaks of 63 at 1.3 eV, 50 at 2.2 eV and 6.9 at 6.7 eV. It is already over 1 at 0.3 eV, the lowest energy that is looked at, so no onset is given. A clear window, in which it stays under 1 just above the plasmon, is looked for only where the plasmon lies under 5 eV.", "Between 0.5 and 5 eV, a small sphere of it in water absorbs with its most prominent peak at 1.72 eV, where its cross-section for each volume is 4.3 μm² per μm³ and ε is 11 + 37i. By 5 eV that cross-section has risen further, to 65. The sphere's plasmon needs ε₁ near −3.5 and a small ε₂.", "The remaining notes are on the crystal's structure and ground state.", "The crystal's relaxation began in space group Pmma with 4 atoms in the primitive cell, and ended within 0.03 Å of the higher symmetry of space group Pm-3m."]}, "run_times": {"this_property": ["r²SCAN single point with independent-particle optics (4 atoms, 16×16×16 k-mesh, 38 empty bands, spin-polarised): 14 min on 4 vCPUs (AMD EPYC)."]}}